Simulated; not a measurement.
{"material": "amorphous Hf₈₆Zr₈Al₆ oxide", "family": "amorphous high-κ oxides", "design": {"base": "Hf", "second": "Al", "second_percent": 6, "third": "Zr", "third_percent": 8, "fourth": null, "fourth_percent": 0, "nitrogen": 0}, "nominal_atomic_percent": {"Al": 2.02, "Hf": 28.96, "O": 66.33, "Zr": 2.69}, "method": "One cell of this glass, which learned potentials quenched from the melt and DFT then relaxed. One cell's values scatter about the glass's. Springs kept the hot anions from pairing. So fast a quench leaves more disorder than a real glass has, and the composition may really crystallise or unmix. VASP then calculated the cells in r²SCAN+rVV10 at one k-point, without spin. A cell counts as relaxed if no force is over 0.15 eV/Å. A learned potential proposes how the ions follow a strain or a field, and directions in which it slides are pinned. That can leave one cell's modulus a fifth too high. The moduli are Voigt's averages, an upper bound. Neighbours are counted within 1.32 times the cation's usual distance to its three nearest anions, and their means are over the cations. The mean bond length averages each kind of bond's median. The formation energy is from the elements' crystals and molecules, whose runs had their own cutoff and k-meshes, with no correction. The electrons' responses are plain r²SCAN's. The spectrum is of independent electrons on a finer mesh, with the empty bands raised by HSE06's shift. Tauc's line is fitted where α is 30,000 to 200,000 per cm, and no gap is given where it ends well below the cells' lowest transitions. The index is at 633 nm, from ε∞ in a finite field, with that spectrum's dispersion.", "check_against_measurements": {"summary": "Against measurements on dense films and bulk glasses of oxides and oxynitrides, this method's mean error, and its root-mean-square error in a change, were: density 1% low and 5% (45 cases); Young's modulus 18% low and 21% (29 cases); index 1% high and 3% (34 cases); dielectric constant κ 3% low and 37% (76 cases); Tauc gap 13% low and 23% (31 cases, and 1 with no value). Over amorphous materials of all sorts, they were 1% high and 2% for 50 bond lengths, and 1% high and 13% for 53 coordination numbers. No formation energy or thermal conductivity was compared.", "properties": {"density": {"bar": "met", "least_change_taken_as_resolved": "12%"}, "Young's modulus": {"bar": "missed, with an error in a change of 21% (23% among films), against a bar of 11% and 64% for predicting no change", "least_change_taken_as_resolved": "26%"}, "refractive index": {"bar": "missed, with an error in a change of 4.1% among films, against a bar of 3.5% and 19% for predicting no change", "least_change_taken_as_resolved": "7%"}, "dielectric constant κ": {"bar": "missed, with an error in a change of 37% (45% among films), against a bar of 15% and 90% for predicting no change", "least_change_taken_as_resolved": "57%"}, "Tauc gap": {"bar": "missed, with an error in a change of 23%, against a bar of 9% and 39% for predicting no change", "least_change_taken_as_resolved": "26%"}, "mean bond length": {"bar": "missed, with an error in a change of 2.7% among films, against a bar of 2% and 22% for predicting no change", "least_change_taken_as_resolved": "4%"}, "mean coordination number": {"bar": "missed, with an error in a change of 13% (15% among films), against a bar of 10% and 69% for predicting no change", "least_change_taken_as_resolved": "17%"}}}, "atoms_in_the_cell": {"Al": 2, "Hf": 29, "O": 65, "Zr": 2}, "density_g_per_cm3": 9.024, "youngs_modulus_gpa": 156.444, "mean_coordination": 6.394, "mean_bond_length_angstrom": 2.096, "formation_energy_ev_per_atom": -3.688, "bulk_modulus_gpa": 134.499, "shear_modulus_gpa": 59.888, "failures": [], "structure_from_the_learned_potential": {"cubic_cell_side_angstrom": 10.654, "positions_angstrom": {"Al": [[4.216, 1.093, 5.94], [6.324, 1.048, 4.195]], "Hf": [[0.193, 3.172, 10.099], [8.264, 1.182, 7.888], [4.922, 0.516, 9.263], [1.121, 6.848, 2.409], [0.875, 0.602, 7.166], [6.215, 6.97, 3.258], [4.832, 8.417, 0.497], [0.079, 6.115, 5.403], [2.664, 4.05, 3.168], [3.186, 8.205, 7.478], [8.88, 3.293, 5.674], [5.477, 3.638, 8.107], [10.409, 1.974, 2.519], [6.55, 5.699, 10.501], [1.664, 4.196, 7.648], [8.636, 7.87, 0.526], [6.281, 9.232, 6.735], [7.037, 6.223, 6.616], [5.547, 3.811, 4.285], [7.25, 10.368, 1.746], [2.491, 0.588, 1.178], [5.548, 2.751, 0.888], [10.287, 6.301, 9.252], [9.523, 8.718, 7.266], [9.904, 0.134, 10.462], [8.676, 4.808, 2.349], [1.907, 9.804, 4.42], [3.706, 5.815, 5.737], [1.695, 8.497, 10.187]], "O": [[0.24, 9.763, 5.912], [4.503, 3.702, 2.408], [1.989, 6.257, 6.712], [7.655, 6.534, 1.793], [10.309, 6.848, 7.356], [10.017, 8.368, 9.449], [1.602, 6.564, 9.428], [4.748, 1.931, 4.479], [2.498, 0.623, 5.873], [6.696, 10.63, 8.253], [2.157, 5.186, 1.59], [9.804, 1.695, 6.503], [3.793, 7.53, 9.476], [9.434, 7.82, 5.305], [10.415, 4.422, 8.573], [4.554, 1.822, 7.521], [1.366, 2.25, 8.162], [2.661, 7.673, 1.154], [10.096, 5.9, 3.336], [4.96, 6.381, 1.068], [8.584, 5.975, 10.198], [6.113, 2.201, 9.596], [3.88, 1.702, 0.236], [8.743, 8.866, 2.33], [4.931, 7.202, 6.826], [7.661, 7.873, 7.611], [4.641, 5.97, 3.927], [6.629, 7.75, 10.364], [0.76, 1.559, 0.518], [8.212, 10.069, 6.315], [5.535, 10.578, 5.454], [0.363, 4.174, 5.974], [8.673, 5.279, 5.942], [0.094, 0.362, 3.67], [5.864, 8.744, 2.298], [3.3, 9.901, 10.46], [6.708, 7.664, 5.062], [7.657, 10.607, 3.773], [2.934, 8.471, 5.501], [0.726, 8.42, 3.561], [2.97, 10.372, 2.848], [10.597, 7.047, 0.793], [9.41, 3.257, 3.665], [8.227, 9.79, 10.644], [6.197, 1.418, 2.288], [1.734, 9.433, 8.257], [7.127, 4.053, 1.012], [3.441, 3.939, 5.024], [7.096, 5.016, 3.656], [8.995, 0.969, 1.49], [3.658, 4.549, 7.628], [0.824, 9.847, 0.71], [9.284, 1.915, 9.536], [5.687, 4.682, 6.122], [7.154, 2.553, 4.737], [4.868, 4.392, 10.092], [7.505, 2.907, 7.283], [1.872, 5.829, 4.141], [6.622, 5.343, 8.45], [1.999, 4.097, 9.811], [4.487, 9.693, 7.792], [10.064, 3.773, 1.173], [5.753, 10.283, 0.229], [9.947, 10.542, 8.343], [1.774, 2.368, 2.689]], "Zr": [[3.195, 5.658, 10.546], [9.353, 9.52, 4.213]]}}, "structure_relaxed_by_dft": {"cubic_cell_side_angstrom": 10.589, "positions_angstrom": {"Al": [[4.152, 1.085, 5.917], [6.241, 1.017, 4.157]], "Hf": [[0.041, 3.169, 9.912], [8.137, 1.134, 7.799], [4.826, 0.533, 9.226], [1.215, 6.756, 2.382], [0.871, 0.555, 7.205], [6.158, 6.835, 3.127], [4.844, 8.371, 0.515], [0.032, 6.077, 5.328], [2.689, 4.018, 3.184], [3.141, 8.09, 7.669], [8.846, 3.249, 5.666], [5.403, 3.655, 8.096], [10.365, 1.957, 2.505], [6.616, 5.697, 10.415], [1.615, 4.049, 7.367], [8.709, 7.81, 0.467], [6.155, 9.134, 6.712], [7.001, 6.181, 6.537], [5.504, 3.777, 4.337], [7.205, 10.264, 1.728], [2.468, 0.656, 1.269], [5.535, 2.754, 0.904], [10.511, 6.142, 9.141], [9.419, 8.645, 7.251], [9.802, 0.225, 10.418], [8.638, 4.711, 2.334], [1.893, 9.668, 4.479], [3.625, 5.899, 5.678], [1.533, 8.593, 10.247]], "O": [[0.232, 9.666, 5.929], [4.514, 3.648, 2.452], [1.815, 6.003, 6.616], [7.735, 6.464, 1.761], [10.23, 6.802, 7.301], [10.037, 8.28, 9.373], [1.894, 6.984, 9.054], [4.667, 1.923, 4.461], [2.444, 0.618, 5.862], [6.574, 10.545, 8.21], [2.275, 5.122, 1.551], [9.749, 1.659, 6.493], [4.247, 7.307, 9.43], [9.325, 7.757, 5.261], [10.23, 4.311, 8.228], [4.467, 1.842, 7.483], [1.334, 2.219, 8.277], [2.734, 7.607, 1.052], [10.105, 5.839, 3.217], [5.078, 6.362, 1.201], [8.72, 5.922, 10.055], [6.039, 2.203, 9.537], [3.837, 1.723, 0.258], [8.764, 8.813, 2.285], [4.871, 7.203, 6.81], [7.563, 7.817, 7.568], [4.569, 5.865, 3.898], [6.742, 7.717, 10.365], [0.782, 1.638, 0.421], [8.111, 10.006, 6.293], [5.438, 10.489, 5.421], [0.34, 4.047, 5.713], [8.631, 5.248, 5.834], [0.126, 0.338, 3.672], [5.876, 8.698, 2.307], [3.252, 9.832, 10.457], [6.6, 7.551, 4.992], [7.585, 10.518, 3.756], [2.815, 8.252, 5.632], [0.762, 8.297, 3.568], [2.945, 10.256, 2.893], [0.19, 7.025, 0.654], [9.319, 3.183, 3.639], [8.203, 9.728, 10.562], [6.134, 1.376, 2.277], [1.722, 9.55, 8.314], [7.143, 4.014, 0.964], [3.314, 3.924, 5.131], [7.026, 4.943, 3.611], [8.916, 1.003, 1.503], [3.572, 4.588, 7.772], [0.73, 9.909, 0.889], [9.088, 1.938, 9.478], [5.579, 4.698, 6.137], [7.089, 2.506, 4.724], [4.848, 4.398, 10.108], [7.422, 2.886, 7.214], [1.912, 5.815, 4.096], [6.619, 5.294, 8.402], [1.528, 4.638, 9.625], [4.377, 9.64, 7.795], [10.008, 3.715, 1.16], [5.718, 10.228, 0.221], [9.81, 10.474, 8.325], [1.815, 2.316, 2.647]], "Zr": [[3.234, 5.718, 10.359], [9.278, 9.466, 4.188]]}}, "run_times": ["melt and quench on the learned potential PET-MAD-S 1.6 (with VASP's single points, to correct its pressure), 6 runs (98 to 101 atoms): 4,024 to 8,072 s each on 4 vCPUs (AMD EPYC, Intel Xeon).", "r²SCAN+rVV10 relaxation in VASP, 6 runs (98 to 101 atoms): 285 to 1,090 s each on 16 vCPUs (AMD EPYC, Intel Xeon).", "r²SCAN response to a field in VASP, 4 runs (98 to 101 atoms): 1,479 to 1,903 s each on 16 vCPUs (AMD EPYC).", "r²SCAN+rVV10 force constants in VASP, 4 runs (98 to 101 atoms): 327 to 826 s each on 16 vCPUs (AMD EPYC).", "r²SCAN+rVV10 elastic constants in VASP, 6 runs (98 to 101 atoms): 812 to 1,308 s each on 16 vCPUs (AMD EPYC, Intel Xeon).", "HSE06 levels in VASP, 4 runs (98 to 101 atoms): 207 to 326 s each on 16 vCPUs (AMD EPYC).", "r²SCAN optical spectrum in VASP, 4 runs (98 to 101 atoms): 555 to 800 s each on 16 vCPUs (AMD EPYC, Intel Xeon)."]}